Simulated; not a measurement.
{"material": "amorphous Si₇₅Mg₁₉Ca₆ oxide", "family": "silicate glasses and oxynitrides", "design": {"base": "Si", "second": "Mg", "second_percent": 19, "third": "Ca", "third_percent": 6, "fourth": null, "fourth_percent": 0, "nitrogen": 0}, "nominal_atomic_percent": {"Ca": 2.18, "Mg": 6.91, "O": 63.64, "Si": 27.27}, "method": "One cell of this glass, which learned potentials quenched from the melt and DFT then relaxed. One cell's values scatter about the glass's. Springs kept the hot anions from pairing. So fast a quench leaves more disorder than a real glass has, and the composition may really crystallise or unmix. VASP then calculated the cells in r²SCAN+rVV10 at one k-point, without spin. A cell counts as relaxed if no force is over 0.15 eV/Å. A learned potential proposes how the ions follow a strain or a field, and directions in which it slides are pinned. That can leave one cell's modulus a fifth too high. The moduli are Voigt's averages, an upper bound. Neighbours are counted within 1.32 times the cation's usual distance to its three nearest anions, and their means are over the cations. The mean bond length averages each kind of bond's median. The formation energy is from the elements' crystals and molecules, whose runs had their own cutoff and k-meshes, with no correction. The electrons' responses are plain r²SCAN's. The spectrum is of independent electrons on a finer mesh, with the empty bands raised by HSE06's shift. Tauc's line is fitted where α is 30,000 to 200,000 per cm, and no gap is given where it ends well below the cells' lowest transitions. The index is at 633 nm, from ε∞ in a finite field, with that spectrum's dispersion.", "check_against_measurements": {"summary": "Against measurements on dense films and bulk glasses of oxides and oxynitrides, this method's mean error, and its root-mean-square error in a change, were: density 1% low and 5% (45 cases); Young's modulus 18% low and 21% (29 cases); index 1% high and 3% (34 cases); dielectric constant κ 3% low and 37% (76 cases); Tauc gap 13% low and 23% (31 cases, and 1 with no value). Over amorphous materials of all sorts, they were 1% high and 2% for 50 bond lengths, and 1% high and 13% for 53 coordination numbers. No formation energy or thermal conductivity was compared.", "properties": {"density": {"bar": "met", "least_change_taken_as_resolved": "12%"}, "Young's modulus": {"bar": "missed, with an error in a change of 21% (23% among films), against a bar of 11% and 64% for predicting no change", "least_change_taken_as_resolved": "26%"}, "refractive index": {"bar": "missed, with an error in a change of 4.1% among films, against a bar of 3.5% and 19% for predicting no change", "least_change_taken_as_resolved": "7%"}, "dielectric constant κ": {"bar": "missed, with an error in a change of 37% (45% among films), against a bar of 15% and 90% for predicting no change", "least_change_taken_as_resolved": "57%"}, "Tauc gap": {"bar": "missed, with an error in a change of 23%, against a bar of 9% and 39% for predicting no change", "least_change_taken_as_resolved": "26%"}, "mean bond length": {"bar": "missed, with an error in a change of 2.7% among films, against a bar of 2% and 22% for predicting no change", "least_change_taken_as_resolved": "4%"}, "mean coordination number": {"bar": "missed, with an error in a change of 13% (15% among films), against a bar of 10% and 69% for predicting no change", "least_change_taken_as_resolved": "17%"}}}, "atoms_in_the_cell": {"Ca": 2, "Mg": 7, "O": 63, "Si": 27}, "density_g_per_cm3": 2.514, "youngs_modulus_gpa": 68.684, "mean_coordination": 4.167, "mean_bond_length_angstrom": 1.751, "formation_energy_ev_per_atom": -2.999, "static_dielectric_constant": 5.325, "refractive_index": 1.537, "tauc_gap_ev": 6.56, "bulk_modulus_gpa": 47.348, "shear_modulus_gpa": 27.294, "electronic_dielectric_constant": 2.334, "hse06_gap_between_levels_at_gamma_ev": 5.65, "failures": [], "structure_from_the_learned_potential": {"cubic_cell_side_angstrom": 11.026, "positions_angstrom": {"Ca": [[4.892, 4.178, 3.251], [1.659, 4.704, 5.146]], "Mg": [[2.249, 3.341, 1.741], [9.491, 4.354, 5.294], [10.558, 3.636, 0.249], [7.747, 4.468, 0.878], [6.95, 9.746, 9.313], [4.611, 1.442, 10.641], [6.737, 7.543, 8.053]], "O": [[2.17, 10.76, 0.762], [1.617, 9.157, 9.783], [5.427, 9.125, 8.165], [5.722, 2.724, 7.65], [0.562, 3.23, 9.067], [4.38, 10.066, 2.369], [3.568, 5.253, 9.807], [10.827, 4.93, 3.981], [7.467, 5.899, 8.545], [7.871, 5.255, 5.003], [4.1, 7.912, 5.574], [10.11, 5.347, 8.402], [1.698, 0.912, 4.85], [2.948, 9.537, 7.286], [0.842, 2.158, 0.924], [8.787, 4.148, 10.237], [3.11, 2.235, 8.635], [10.307, 6.766, 2.154], [1.274, 6.638, 9.78], [9.441, 4.242, 1.808], [3.732, 10.578, 9.665], [8.256, 10.26, 5.23], [7.837, 1.6, 9.037], [5.807, 7.974, 1.49], [10.985, 3.849, 6.436], [8.305, 1.539, 3.69], [6.771, 7.994, 10.08], [7.643, 1.527, 6.309], [10.28, 8.417, 10.523], [1.476, 7.715, 6.021], [3.519, 8.533, 0.436], [6.184, 0.292, 10.44], [5.797, 6.496, 4.012], [10.114, 1.166, 5.442], [4.247, 1.046, 4.034], [8.913, 9.007, 1.566], [3.944, 1.571, 1.452], [1.026, 1.37, 7.264], [5.876, 5.622, 0.152], [8.126, 1.672, 0.844], [3.672, 7.662, 2.969], [6.804, 3.366, 2.313], [1.741, 5.081, 7.769], [8.156, 7.509, 3.528], [1.075, 0.811, 9.767], [3.827, 4.452, 1.306], [8.552, 10.512, 10.381], [3.267, 7.071, 7.953], [0.397, 10.091, 6.208], [10.642, 10.817, 0.748], [5.229, 3.226, 10.4], [8.064, 9.182, 7.742], [7.934, 6.588, 1.064], [8.298, 3.657, 7.597], [0.86, 4.724, 1.458], [6.273, 0.727, 2.423], [3.524, 2.532, 6.055], [11.007, 8.2, 8.061], [3.54, 5.54, 4.54], [4.595, 0.482, 7.388], [2.631, 3.101, 3.693], [9.754, 8.179, 5.831], [7.19, 7.757, 5.872]], "Si": [[4.215, 10.123, 8.119], [8.544, 0.829, 5.145], [7.312, 6.666, 4.622], [6.543, 7.111, 0.329], [2.5, 6.002, 8.904], [8.57, 4.822, 8.777], [2.95, 8.038, 6.688], [8.873, 7.471, 2.101], [10.645, 5.154, 2.394], [7.66, 0.906, 10.508], [4.262, 2.051, 7.427], [8.326, 8.933, 6.194], [7.338, 2.363, 7.673], [4.591, 4.576, 10.924], [0.257, 4.382, 7.896], [4.244, 6.925, 4.292], [2.993, 1.857, 4.63], [0.491, 8.046, 9.562], [9.618, 9.674, 0.284], [4.663, 0.616, 2.507], [0.53, 0.628, 5.93], [2.772, 9.733, 10.704], [0.905, 0.677, 0.366], [4.358, 8.567, 1.832], [7.396, 1.881, 2.356], [0.136, 8.541, 6.51], [1.477, 1.909, 8.688]]}}, "structure_relaxed_by_dft": {"cubic_cell_side_angstrom": 11.002, "positions_angstrom": {"Ca": [[4.866, 4.142, 3.246], [1.661, 4.692, 5.15]], "Mg": [[2.237, 3.345, 1.736], [9.485, 4.325, 5.265], [10.532, 3.628, 0.258], [7.73, 4.474, 0.878], [6.933, 9.736, 9.281], [4.595, 1.433, 10.622], [6.716, 7.533, 8.028]], "O": [[2.165, 10.727, 0.78], [1.607, 9.139, 9.76], [5.413, 9.116, 8.138], [5.706, 2.759, 7.608], [0.554, 3.223, 9.062], [4.379, 10.036, 2.376], [3.58, 5.233, 9.776], [10.822, 4.93, 3.976], [7.444, 5.89, 8.537], [7.86, 5.223, 5.009], [4.105, 7.895, 5.563], [10.09, 5.35, 8.388], [1.691, 0.895, 4.832], [2.935, 9.537, 7.257], [0.833, 2.158, 0.935], [8.77, 4.13, 10.218], [3.097, 2.24, 8.63], [10.302, 6.776, 2.15], [1.275, 6.615, 9.778], [9.418, 4.252, 1.816], [3.718, 10.566, 9.645], [8.231, 10.232, 5.203], [7.81, 1.585, 8.991], [5.801, 7.947, 1.496], [10.959, 3.827, 6.428], [8.304, 1.542, 3.669], [6.756, 7.989, 10.051], [7.611, 1.536, 6.269], [10.244, 8.395, 10.503], [1.478, 7.69, 5.992], [3.521, 8.509, 0.428], [6.166, 0.289, 10.418], [5.789, 6.467, 4.001], [10.088, 1.165, 5.436], [4.251, 1.053, 4.038], [8.876, 9.001, 1.573], [3.928, 1.568, 1.455], [1.025, 1.359, 7.253], [5.878, 5.605, 0.152], [8.116, 1.678, 0.831], [3.656, 7.628, 2.962], [6.788, 3.371, 2.307], [1.741, 5.066, 7.758], [8.142, 7.476, 3.525], [1.063, 0.801, 9.76], [3.825, 4.438, 1.301], [8.538, 10.498, 10.35], [3.253, 7.073, 7.945], [0.384, 10.061, 6.205], [10.616, 10.788, 0.771], [5.24, 3.206, 10.373], [8.052, 9.17, 7.723], [7.934, 6.583, 1.047], [8.29, 3.653, 7.578], [0.862, 4.727, 1.437], [6.266, 0.731, 2.413], [3.489, 2.537, 6.048], [10.989, 8.157, 8.04], [3.543, 5.511, 4.552], [4.596, 0.505, 7.383], [2.618, 3.098, 3.678], [9.728, 8.14, 5.807], [7.169, 7.729, 5.863]], "Si": [[4.202, 10.117, 8.098], [8.523, 0.825, 5.121], [7.298, 6.635, 4.618], [6.534, 7.1, 0.323], [2.501, 5.991, 8.891], [8.552, 4.815, 8.761], [2.946, 8.03, 6.669], [8.859, 7.462, 2.098], [10.635, 5.163, 2.389], [7.641, 0.913, 10.474], [4.245, 2.073, 7.416], [8.306, 8.91, 6.174], [7.316, 2.371, 7.637], [4.598, 4.559, 10.896], [0.253, 4.371, 7.886], [4.238, 6.9, 4.286], [2.978, 1.854, 4.62], [0.484, 8.019, 9.546], [9.589, 9.657, 0.288], [4.656, 0.611, 2.508], [0.525, 0.619, 5.92], [2.763, 9.71, 10.681], [0.901, 0.672, 0.385], [4.348, 8.539, 1.831], [7.389, 1.886, 2.341], [0.134, 8.507, 6.489], [1.467, 1.898, 8.678]]}}, "run_times": ["melt and quench on the learned potential PET-MAD-S 1.6 (with VASP's single points, to correct its pressure), 6 runs (99 atoms): 7,748 to 8,248 s each on 4 vCPUs (AMD EPYC).", "r²SCAN+rVV10 relaxation in VASP, 6 runs (99 atoms): 340 to 1,232 s each on 16 vCPUs (AMD EPYC).", "r²SCAN response to a field in VASP, 4 runs (99 atoms): 855 to 1,444 s each on 16 vCPUs (AMD EPYC, Intel Xeon).", "r²SCAN+rVV10 force constants in VASP, 4 runs (99 atoms): 600 to 1,283 s each on 16 vCPUs (AMD EPYC).", "r²SCAN+rVV10 elastic constants in VASP, 6 runs (99 atoms): 874 to 1,359 s each on 16 vCPUs (AMD EPYC).", "HSE06 levels in VASP, 4 runs (99 atoms): 120 to 258 s each on 16 vCPUs (AMD EPYC).", "r²SCAN optical spectrum in VASP, 4 runs (99 atoms): 466 to 784 s each on 16 vCPUs (AMD EPYC).", "r²SCAN response to a field in VASP (again, by damped steps, as the Born charges had missed their sum rule) (99 atoms): 2,422 s on 16 vCPUs (AMD EPYC)."]}